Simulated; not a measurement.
{"formula": "YSn2Te4", "space_group": "Cmcm", "property": "Mössbauer parameters", "of": {"nucleus": "119Sn"}, "method": {"name": "r²SCAN+rVV10", "program": "dft", "known_error": "In our tests its isomer shifts missed 27 measured ones by 0.12 mm/s on average, and its splittings were typically a quarter off, and too large for tin(II)."}, "notes": ["The parameters are for atoms at rest. Velocities are for the γ ray of 23.87 keV. The splitting has the sign of eQVzz, for the excited level's tabulated quadrupole moment Q of −132 mb (Stone, IAEA, INDC(NDS)-0833, 2021).", "The isomer shift is against CaSnO₃ or SnO₂, from the density at the nucleus by a straight line that is fitted to the measured shifts of 27 sites. How well it ranks similar crystals hasn't been tested.", "Spin–orbit coupling is left out, which can move the gradients at and beside Sn and Te. In our tests it moved some heavy elements' by next to nothing, and Bi's in Bi₂Se₃ by over half."], "structure": {"cell": {"a": 4.246, "b": 14.407, "c": 14.622}, "sites": [["Y", "4c", 0, 0.1085, 0.25], ["Sn", "8f", 0, 0.365, 0.0638], ["Te", "4a", 0, 0, 0], ["Te", "4c", 0, 0.457, 0.25], ["Te", "8f", 0, 0.2824, 0.6281]], "relaxed_in": "r²SCAN+rVV10", "starting_structure": "a calculated one from the Alexandria database"}, "values": {"sites": {"Sn": {"isomer_shift_mm_per_s": 3.18, "quadrupole_splitting_mm_per_s": 0.54, "Vzz_1e21_V_per_m2": -6.42, "asymmetry": 0.22, "Vzz_axis": "towards a neighbouring Te"}}}, "ground_state": {"method": "r²SCAN+rVV10", "program": "dft", "energy_above_hull_meV_per_atom": 86, "magnetic_order": "none"}, "notes_on_the_results": {"notes": ["By Löwdin's projections, Sn's valence shell holds 1.77 s and 2.01 p electrons, of which the p orbital along the axis of Vzz holds 0.71 electrons, and the two across it 0.65 each on average. These counts move charge from anions to cations, so they compare only between sites with like neighbours, and to about 0.03 electron. In our tests an imbalance of under 0.2 electron followed the gradient poorly. In a few test crystals an s electron was worth about +3.6 mm/s of shift, and a p electron −0.4."]}, "run_times": {"this_property": ["r²SCAN+rVV10 single point with electric field gradients, 2 runs (14 atoms): 36 s (192 k-points) and 51 s (450 k-points) on 16 vCPUs (Intel Xeon).", "r²SCAN+rVV10 single point (14 atoms, 192 k-points): 54 s on 16 vCPUs (Intel Xeon).", "Together these used 38 vCPU-minutes."]}}